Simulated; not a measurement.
{"material": "amorphous Ti₀.₉Y₀.₁O₁.₉₅ on 4H-SiC", "family": "amorphous insulators on GaN and silicon carbide", "design": {"channel": "4H-SiC", "host": "Ti", "guest": "Y", "share": 0.1, "nitrogen": 0}, "what": "one periodic stack of amorphous Ti₀.₉Y₀.₁O₁.₉₅ and 4H-SiC(0001), with two interfaces", "formula": "Ti32Y4C120H24O82Si120", "method": "Quenched from the melt with the learned potential PET-MAD, and partly relaxed in r²SCAN with the channel's inner planes held. The barriers use this stack's line-up, HSE06 edges for the channel, and dielectric-dependent PBE0 edges for the vibrating glass. The channel is two mirrored halves, whose backs are capped with hydrogen and face each other across a gap.", "check_against_measurements": {"summary": "Barriers for holes were compared with 18 photoemission values from three groups, mostly of simple oxides on GaN. A change of insulator within one group's values was 0.63 eV off, against 1.03 eV for predicting no change, but among the metal oxides alone it was hardly better than predicting no change. Barriers for electrons failed the same check (1.6 eV off, no better than no change), and oxynitrides, the interface's own dipole and the other properties are unchecked.", "properties": {"barrier for holes": {"bar": "missed, with an error in a change of 0.63 eV, where 0.5 was allowed and predicting no change gives 1.03", "least_change_taken_as_resolved": "0.65 eV"}}, "failed": {"barrier for electrons": "an error in a change of 1.63 eV, against a bar of 0.50 and 1.60 for predicting no change"}}, "known_limit": "Against 12 measured cases on GaN and SiC, ten of this method's conduction edges were within about 0.8 eV, as often high as low. MgO's was about 3 eV too low, and that of an oxide of Al and Ti 1.5 eV too high. So a change in the barrier for electrons between insulators was no better than predicting none.", "caveats": ["By our own rule, a cell is partly crystallised if its cations' strongest Bragg peak is over half a perfect crystal's. Glassy ones have 0.15 to 0.4 of it, and some lie between.", "The hybrid's gaps of these glasses can miss those of real films by about 2 eV either way. Silica's is 9.9 eV against a measured 8.9 (Afanas'ev and Stesmans, 2000), and MgO's barriers on GaN are 2.3 eV for holes and 0.1 for electrons, against a measured 1.2 and 2.8 (Supardan and colleagues, 2019)."], "quench_ps": 13.8, "partly_crystallised": false, "strongest_bragg_peak_of_the_cations": 0.192, "barriers_ev": {"electrons": -0.771, "holes": 2.293}, "r2scan_gap_at_one_k_point_ev": 1.295, "largest_force_left_ev_angstrom": 0.092, "structure_from_learned_potential": {"lattice_angstrom": [[9.228, 5.328, 0.0], [-9.228, 5.328, 0.0], [0.0, 0.0, 45.721]], "sites_fractional": [["Si", 0.9997, 0.5055, 0.5989], ["Si", 0.1634, 0.8346, 0.5983], ["Si", 0.9974, 0.0042, 0.598], ["Si", 0.1633, 0.336, 0.599], ["Si", 0.3294, 0.6694, 0.5999], ["Si", 0.3361, 0.1741, 0.6005], ["Si", 0.5023, 0.5038, 0.5994], ["Si", 0.669, 0.8395, 0.6004], ["Si", 0.4997, 0.9993, 0.6037], ["Si", 0.6689, 0.3383, 0.5985], ["Si", 0.8331, 0.6699, 0.5997], ["Si", 0.8338, 0.1687, 0.5992], ["C", 0.1663, 0.67, 0.5846], ["C", 0.3349, 0.0035, 0.5878], ["C", 0.1674, 0.1702, 0.5859], ["C", 0.3335, 0.5029, 0.5867], ["C", 0.4995, 0.8353, 0.5872], ["C", 0.5012, 0.3372, 0.5852], ["C", 0.6672, 0.6718, 0.586], ["C", 0.8321, 0.003, 0.5845], ["C", 0.6643, 0.1668, 0.5873], ["C", 0.8341, 0.5046, 0.5849], ["C", 0.9983, 0.8366, 0.5852], ["C", 0.998, 0.3369, 0.5854], ["Si", 0.1667, 0.6672, 0.544], ["Si", 0.3344, 0.0008, 0.5453], ["Si", 0.167, 0.1673, 0.5445], ["Si", 0.3335, 0.5007, 0.5448], ["Si", 0.4999, 0.834, 0.5452], ["Si", 0.5001, 0.3339, 0.5443], ["Si", 0.6668, 0.6677, 0.5447], ["Si", 0.8328, 0.0002, 0.544], ["Si", 0.6656, 0.1659, 0.5452], ["Si", 0.8335, 0.5009, 0.5442], ["Si", 0.9993, 0.8334, 0.5442], ["Si", 0.9993, 0.3338, 0.5443], ["C", 0.1667, 0.5, 0.5307], ["C", 0.3333, 0.8333, 0.5307], ["C", 0.1667, 1.0, 0.5307], ["C", 0.3333, 0.3333, 0.5307], ["C", 0.5, 0.6667, 0.5307], ["C", 0.5, 0.1667, 0.5307], ["C", 0.6667, 0.5, 0.5307], ["C", 0.8333, 0.8333, 0.5307], ["C", 0.6667, 1.0, 0.5307], ["C", 0.8333, 0.3333, 0.5307], ["C", 0.0, 0.6667, 0.5307], ["C", 0.0, 0.1667, 0.5307], ["Si", 0.1667, 0.5, 0.4892], ["Si", 0.3333, 0.8333, 0.4892], ["Si", 0.1667, 1.0, 0.4892], ["Si", 0.3333, 0.3333, 0.4892], ["Si", 0.5, 0.6667, 0.4892], ["Si", 0.5, 0.1667, 0.4892], ["Si", 0.6667, 0.5, 0.4892], ["Si", 0.8333, 0.8333, 0.4892], ["Si", 0.6667, 1.0, 0.4892], ["Si", 0.8333, 0.3333, 0.4892], ["Si", 0.0, 0.6667, 0.4892], ["Si", 0.0, 0.1667, 0.4892], ["C", 0.1667, 0.6667, 0.4754], ["C", 0.3333, 0.0, 0.4754], ["C", 0.1667, 0.1667, 0.4754], ["C", 0.3333, 0.5, 0.4754], ["C", 0.5, 0.8333, 0.4754], ["C", 0.5, 0.3333, 0.4754], ["C", 0.6667, 0.6667, 0.4754], ["C", 0.8333, 0.0, 0.4754], ["C", 0.6667, 0.1667, 0.4754], ["C", 0.8333, 0.5, 0.4754], ["C", 0.0, 0.8333, 0.4754], ["C", 0.0, 0.3333, 0.4754], ["Si", 0.1667, 0.6667, 0.4342], ["Si", 0.3333, 0.0, 0.4342], ["Si", 0.1667, 0.1667, 0.4342], ["Si", 0.3333, 0.5, 0.4342], ["Si", 0.5, 0.8333, 0.4342], ["Si", 0.5, 0.3333, 0.4342], ["Si", 0.6667, 0.6667, 0.4342], ["Si", 0.8333, 0.0, 0.4342], ["Si", 0.6667, 0.1667, 0.4342], ["Si", 0.8333, 0.5, 0.4342], ["Si", 0.0, 0.8333, 0.4342], ["Si", 0.0, 0.3333, 0.4342], ["C", 1.0, 0.5, 0.4205], ["C", 0.1667, 0.8333, 0.4205], ["C", 0.0, 0.0, 0.4205], ["C", 0.1667, 0.3333, 0.4205], ["C", 0.3333, 0.6667, 0.4205], ["C", 0.3333, 0.1667, 0.4205], ["C", 0.5, 0.5, 0.4205], ["C", 0.6667, 0.8333, 0.4205], ["C", 0.5, 1.0, 0.4205], ["C", 0.6667, 0.3333, 0.4205], ["C", 0.8333, 0.6667, 0.4205], ["C", 0.8333, 0.1667, 0.4205], ["Si", 1.0, 0.5, 0.3791], ["Si", 0.1667, 0.8333, 0.3791], ["Si", 0.0, 0.0, 0.3791], ["Si", 0.1667, 0.3333, 0.3791], ["Si", 0.3333, 0.6667, 0.3791], ["Si", 0.3333, 0.1667, 0.3791], ["Si", 0.5, 0.5, 0.3791], ["Si", 0.6667, 0.8333, 0.3791], ["Si", 0.5, 1.0, 0.3791], ["Si", 0.6667, 0.3333, 0.3791], ["Si", 0.8333, 0.6667, 0.3791], ["Si", 0.8333, 0.1667, 0.3791], ["C", 0.1667, 0.6667, 0.3653], ["C", 0.3333, 0.0, 0.3653], ["C", 0.1667, 0.1667, 0.3653], ["C", 0.3333, 0.5, 0.3653], ["C", 0.5, 0.8333, 0.3653], ["C", 0.5, 0.3333, 0.3653], ["C", 0.6667, 0.6667, 0.3653], ["C", 0.8333, 0.0, 0.3653], ["C", 0.6667, 0.1667, 0.3653], ["C", 0.8333, 0.5, 0.3653], ["C", 0.0, 0.8333, 0.3653], ["C", 0.0, 0.3333, 0.3653], ["H", 0.1667, 0.6667, 0.3419], ["H", 0.3333, 0.0, 0.3419], ["H", 0.1667, 0.1667, 0.3419], ["H", 0.3333, 0.5, 0.3419], ["H", 0.5, 0.8333, 0.3419], ["H", 0.5, 0.3333, 0.3419], ["H", 0.6667, 0.6667, 0.3419], ["H", 0.8333, 0.0, 0.3419], ["H", 0.6667, 0.1667, 0.3419], ["H", 0.8333, 0.5, 0.3419], ["H", 0.0, 0.8333, 0.3419], ["H", 0.0, 0.3333, 0.3419], ["Si", 0.0067, 0.5039, 0.9979], ["Si", 0.1714, 0.8427, 0.9987], ["Si", 0.0, 0.0059, 0.0004], ["Si", 0.1713, 0.341, 0.9994], ["Si", 0.3381, 0.6744, 0.0011], ["Si", 0.3332, 0.1728, 0.9998], ["Si", 0.5045, 0.5029, 0.9997], ["Si", 0.6688, 0.836, 0.9983], ["Si", 0.5016, 0.0061, 0.0011], ["Si", 0.6664, 0.3341, 0.0012], ["Si", 0.8305, 0.6637, 0.9979], ["Si", 0.83, 0.1666, 0.0009], ["C", 0.1686, 0.6733, 0.0131], ["C", 0.3345, 0.0061, 0.0139], ["C", 0.1673, 0.172, 0.0138], ["C", 0.3377, 0.5054, 0.0138], ["C", 0.5044, 0.8396, 0.0137], ["C", 0.5004, 0.3355, 0.0143], ["C", 0.6687, 0.6697, 0.0132], ["C", 0.8333, 0.0019, 0.014], ["C", 0.667, 0.1696, 0.0151], ["C", 0.8371, 0.5014, 0.0128], ["C", 0.9997, 0.8351, 0.0118], ["C", 0.0011, 0.3352, 0.0128], ["Si", 0.1665, 0.668, 0.0546], ["Si", 0.3333, 0.0009, 0.055], ["Si", 0.1667, 0.1679, 0.055], ["Si", 0.3343, 0.5008, 0.0549], ["Si", 0.5011, 0.8344, 0.0549], ["Si", 0.4998, 0.3336, 0.0552], ["Si", 0.6671, 0.6673, 0.0545], ["Si", 0.8332, 0.0, 0.055], ["Si", 0.6666, 0.1671, 0.0556], ["Si", 0.8345, 0.5005, 0.0544], ["Si", 0.9997, 0.8331, 0.0541], ["Si", 0.0003, 0.3338, 0.0545], ["C", 0.1667, 0.5, 0.0687], ["C", 0.3333, 0.8333, 0.0687], ["C", 0.1667, 1.0, 0.0687], ["C", 0.3333, 0.3333, 0.0687], ["C", 0.5, 0.6667, 0.0687], ["C", 0.5, 0.1667, 0.0687], ["C", 0.6667, 0.5, 0.0687], ["C", 0.8333, 0.8333, 0.0687], ["C", 0.6667, 1.0, 0.0687], ["C", 0.8333, 0.3333, 0.0687], ["C", 0.0, 0.6667, 0.0687], ["C", 0.0, 0.1667, 0.0687], ["Si", 0.1667, 0.5, 0.1101], ["Si", 0.3333, 0.8333, 0.1101], ["Si", 0.1667, 1.0, 0.1101], ["Si", 0.3333, 0.3333, 0.1101], ["Si", 0.5, 0.6667, 0.1101], ["Si", 0.5, 0.1667, 0.1101], ["Si", 0.6667, 0.5, 0.1101], ["Si", 0.8333, 0.8333, 0.1101], ["Si", 0.6667, 1.0, 0.1101], ["Si", 0.8333, 0.3333, 0.1101], ["Si", 0.0, 0.6667, 0.1101], ["Si", 0.0, 0.1667, 0.1101], ["C", 0.1667, 0.6667, 0.1239], ["C", 0.3333, 0.0, 0.1239], ["C", 0.1667, 0.1667, 0.1239], ["C", 0.3333, 0.5, 0.1239], ["C", 0.5, 0.8333, 0.1239], ["C", 0.5, 0.3333, 0.1239], ["C", 0.6667, 0.6667, 0.1239], ["C", 0.8333, 0.0, 0.1239], ["C", 0.6667, 0.1667, 0.1239], ["C", 0.8333, 0.5, 0.1239], ["C", 0.0, 0.8333, 0.1239], ["C", 0.0, 0.3333, 0.1239], ["Si", 0.1667, 0.6667, 0.1652], ["Si", 0.3333, 0.0, 0.1652], ["Si", 0.1667, 0.1667, 0.1652], ["Si", 0.3333, 0.5, 0.1652], ["Si", 0.5, 0.8333, 0.1652], ["Si", 0.5, 0.3333, 0.1652], ["Si", 0.6667, 0.6667, 0.1652], ["Si", 0.8333, 0.0, 0.1652], ["Si", 0.6667, 0.1667, 0.1652], ["Si", 0.8333, 0.5, 0.1652], ["Si", 0.0, 0.8333, 0.1652], ["Si", 0.0, 0.3333, 0.1652], ["C", 1.0, 0.5, 0.1789], ["C", 0.1667, 0.8333, 0.1789], ["C", 0.0, 0.0, 0.1789], ["C", 0.1667, 0.3333, 0.1789], ["C", 0.3333, 0.6667, 0.1789], ["C", 0.3333, 0.1667, 0.1789], ["C", 0.5, 0.5, 0.1789], ["C", 0.6667, 0.8333, 0.1789], ["C", 0.5, 1.0, 0.1789], ["C", 0.6667, 0.3333, 0.1789], ["C", 0.8333, 0.6667, 0.1789], ["C", 0.8333, 0.1667, 0.1789], ["Si", 1.0, 0.5, 0.2203], ["Si", 0.1667, 0.8333, 0.2203], ["Si", 0.0, 0.0, 0.2203], ["Si", 0.1667, 0.3333, 0.2203], ["Si", 0.3333, 0.6667, 0.2203], ["Si", 0.3333, 0.1667, 0.2203], ["Si", 0.5, 0.5, 0.2203], ["Si", 0.6667, 0.8333, 0.2203], ["Si", 0.5, 1.0, 0.2203], ["Si", 0.6667, 0.3333, 0.2203], ["Si", 0.8333, 0.6667, 0.2203], ["Si", 0.8333, 0.1667, 0.2203], ["C", 0.1667, 0.6667, 0.2341], ["C", 0.3333, 0.0, 0.2341], ["C", 0.1667, 0.1667, 0.2341], ["C", 0.3333, 0.5, 0.2341], ["C", 0.5, 0.8333, 0.2341], ["C", 0.5, 0.3333, 0.2341], ["C", 0.6667, 0.6667, 0.2341], ["C", 0.8333, 0.0, 0.2341], ["C", 0.6667, 0.1667, 0.2341], ["C", 0.8333, 0.5, 0.2341], ["C", 0.0, 0.8333, 0.2341], ["C", 0.0, 0.3333, 0.2341], ["H", 0.1667, 0.6667, 0.2575], ["H", 0.3333, 0.0, 0.2575], ["H", 0.1667, 0.1667, 0.2575], ["H", 0.3333, 0.5, 0.2575], ["H", 0.5, 0.8333, 0.2575], ["H", 0.5, 0.3333, 0.2575], ["H", 0.6667, 0.6667, 0.2575], ["H", 0.8333, 0.0, 0.2575], ["H", 0.6667, 0.1667, 0.2575], ["H", 0.8333, 0.5, 0.2575], ["H", 0.0, 0.8333, 0.2575], ["H", 0.0, 0.3333, 0.2575], ["O", 0.1411, 0.8203, 0.6341], ["Ti", 0.4867, 0.9059, 0.6783], ["O", 0.3896, 0.4816, 0.7395], ["O", 0.77, 0.6909, 0.7875], ["O", 0.2961, 0.9318, 0.7593], ["O", 0.1346, 0.5191, 0.685], ["O", 0.7711, 0.6239, 0.9027], ["O", 0.6822, 0.3605, 0.634], ["O", 0.7016, 0.0216, 0.69], ["O", 0.3363, 0.5069, 0.9197], ["O", 0.5464, 0.3407, 0.684], ["O", 0.1622, 0.3038, 0.802], ["O", 0.3653, 0.806, 0.8659], ["Ti", 0.3563, 0.3632, 0.9352], ["O", 0.7167, 0.0149, 0.8218], ["Ti", 0.065, 0.3618, 0.7767], ["O", 0.1474, 0.5465, 0.8413], ["O", 0.4743, 0.7967, 0.7533], ["Ti", 0.1619, 0.6528, 0.8074], ["O", 0.3178, 0.1995, 0.7804], ["O", 0.1941, 0.3684, 0.9637], ["Y", 0.8232, 0.9751, 0.9302], ["O", 0.9968, 0.9438, 0.9111], ["O", 0.5013, 0.9865, 0.6397], ["Ti", 0.9506, 0.7576, 0.7746], ["Ti", 0.7273, 0.4481, 0.7213], ["Ti", 0.8196, 0.0122, 0.66], ["O", 0.3162, 0.1791, 0.964], ["O", 0.8283, 0.6672, 0.6357], ["O", 0.0986, 0.4899, 0.9028], ["O", 0.4756, 0.006, 0.7139], ["Ti", 0.8642, 0.6592, 0.8694], ["Ti", 0.6781, 0.4984, 0.7987], ["O", 0.8968, 0.4986, 0.871], ["Ti", 0.3228, 0.2899, 0.8188], ["O", 0.963, 0.1917, 0.6878], ["O", 0.9301, 0.3161, 0.8067], ["Y", 0.5698, 0.0055, 0.8668], ["O", 0.8387, 0.1556, 0.6347], ["Ti", 0.1237, 0.3528, 0.6726], ["O", 0.7053, 0.1034, 0.7567], ["Ti", 0.8295, 0.9666, 0.8465], ["O", 0.8017, 0.1498, 0.9654], ["Ti", 0.2101, 0.5424, 0.9404], ["O", 0.9199, 0.2912, 0.8608], ["O", 0.8649, 0.5993, 0.7412], ["O", 0.2614, 0.3515, 0.852], ["Ti", 0.6844, 0.4894, 0.9352], ["O", 0.6619, 0.2181, 0.8435], ["Ti", 0.0314, 0.8789, 0.6591], ["O", 0.0812, 0.7692, 0.8719], ["Ti", 0.8209, 0.3823, 0.8362], ["O", 0.3078, 0.6711, 0.6355], ["O", 0.6777, 0.8419, 0.9631], ["Ti", 0.1597, 0.658, 0.6587], ["O", 0.9844, 0.9997, 0.6338], ["O", 0.7295, 0.3541, 0.7959], ["O", 0.7932, 0.3218, 0.7124], ["O", 0.4819, 0.7408, 0.6923], ["Ti", 0.1926, 0.6809, 0.8778], ["O", 0.3404, 0.686, 0.9655], ["O", 0.0142, 0.1162, 0.8492], ["O", 0.0228, 0.7561, 0.6881], ["Ti", 0.6961, 0.1512, 0.7963], ["Ti", 0.8588, 0.7619, 0.7122], ["O", 0.4943, 0.4438, 0.8084], ["Ti", 0.661, 0.4915, 0.6551], ["O", 0.1804, 0.5551, 0.7759], ["O", 0.6908, 0.7364, 0.7295], ["O", 0.75, 0.5279, 0.8364], ["O", 0.0104, 0.523, 0.6343], ["Ti", 0.8286, 0.1797, 0.7181], ["O", 0.0818, 0.9214, 0.7956], ["O", 0.2737, 0.8414, 0.8141], ["Y", 0.1344, 0.0073, 0.8713], ["O", 0.3495, 0.1983, 0.6357], ["Ti", 0.351, 0.2321, 0.6758], ["O", 0.0364, 0.5069, 0.9627], ["O", 0.5907, 0.392, 0.7512], ["O", 0.5028, 0.0214, 0.9652], ["O", 0.5407, 0.038, 0.9136], ["Y", 0.2188, 0.9312, 0.7148], ["Ti", 0.5008, 0.6768, 0.728], ["O", 0.5069, 0.0673, 0.7922], ["O", 0.513, 0.4881, 0.9641], ["O", 0.1841, 0.0336, 0.6761], ["Ti", 0.3942, 0.3147, 0.7473], ["O", 0.6857, 0.863, 0.6363], ["Ti", 0.351, 0.9131, 0.9344], ["O", 0.8256, 0.1793, 0.9138], ["O", 0.8098, 0.6344, 0.9627], ["O", 0.6571, 0.3218, 0.9653], ["O", 0.7579, 0.3669, 0.9185], ["O", 0.2623, 0.7338, 0.9179], ["Ti", 0.679, 0.1824, 0.9396], ["O", 0.7492, 0.5789, 0.6918], ["O", 0.2853, 0.3529, 0.6835], ["O", 0.2896, 0.8235, 0.6816], ["Ti", 0.0896, 0.3264, 0.8406], ["O", 0.272, 0.9921, 0.9113], ["O", 0.8842, 0.8284, 0.8509], ["Ti", 0.2755, 0.0013, 0.7969], ["O", 0.9881, 0.263, 0.7439], ["O", 0.2114, 0.1976, 0.9145], ["Ti", 0.9098, 0.3633, 0.8975], ["O", 0.7302, 0.9429, 0.8794], ["O", 0.0041, 0.8721, 0.7394], ["Ti", 0.1527, 0.0366, 0.9371], ["O", 0.1937, 0.8785, 0.9627], ["O", 0.0034, 0.0188, 0.9644], ["O", 0.8779, 0.8888, 0.6825], ["O", 0.149, 0.3363, 0.6342], ["O", 0.5222, 0.509, 0.6354], ["O", 0.3301, 0.18, 0.7194], ["Ti", 0.4893, 0.9706, 0.7524], ["O", 0.3029, 0.1177, 0.8338], ["O", 0.9902, 0.6347, 0.7981], ["O", 0.5146, 0.3826, 0.916]]}, "structure_after_r2scan": {"lattice_angstrom": [[9.228, 5.328, 0.0], [-9.228, 5.328, 0.0], [0.0, 0.0, 45.721]], "sites_fractional": [["Si", 0.9986, 0.5013, 0.5985], ["Si", 0.1635, 0.8308, 0.5981], ["Si", 0.9972, 0.9998, 0.598], ["Si", 0.1631, 0.3324, 0.599], ["Si", 0.3288, 0.6656, 0.5998], ["Si", 0.3357, 0.17, 0.6005], ["Si", 0.5016, 0.5003, 0.5994], ["Si", 0.667, 0.8342, 0.5998], ["Si", 0.499, 0.9945, 0.6035], ["Si", 0.668, 0.3337, 0.5981], ["Si", 0.832, 0.6658, 0.5991], ["Si", 0.8332, 0.1642, 0.5994], ["C", 0.1658, 0.6665, 0.5845], ["C", 0.3345, 0.0002, 0.5879], ["C", 0.1668, 0.1667, 0.5862], ["C", 0.3328, 0.4996, 0.5869], ["C", 0.4984, 0.8314, 0.587], ["C", 0.5004, 0.3336, 0.5853], ["C", 0.6663, 0.6678, 0.5858], ["C", 0.8318, 0.999, 0.5846], ["C", 0.6641, 0.163, 0.5874], ["C", 0.8331, 0.5006, 0.5848], ["C", 0.9982, 0.8331, 0.5852], ["C", 0.9975, 0.333, 0.5856], ["Si", 0.1666, 0.6666, 0.5439], ["Si", 0.3344, 0.0003, 0.5453], ["Si", 0.1669, 0.1666, 0.5445], ["Si", 0.3335, 0.5001, 0.5448], ["Si", 0.4996, 0.8332, 0.545], ["Si", 0.4998, 0.3333, 0.5443], ["Si", 0.6666, 0.667, 0.5445], ["Si", 0.8328, 0.9996, 0.544], ["Si", 0.6656, 0.1652, 0.5451], ["Si", 0.8334, 0.5003, 0.544], ["Si", 0.9992, 0.8329, 0.5441], ["Si", 0.9991, 0.3331, 0.5443], ["C", 0.1667, 0.5, 0.5307], ["C", 0.3333, 0.8333, 0.5307], ["C", 0.1667, 1.0, 0.5307], ["C", 0.3333, 0.3333, 0.5307], ["C", 0.5, 0.6667, 0.5307], ["C", 0.5, 0.1667, 0.5307], ["C", 0.6667, 0.5, 0.5307], ["C", 0.8333, 0.8333, 0.5307], ["C", 0.6667, 1.0, 0.5307], ["C", 0.8333, 0.3333, 0.5307], ["C", 0.0, 0.6667, 0.5307], ["C", 0.0, 0.1667, 0.5307], ["Si", 0.1667, 0.5, 0.4892], ["Si", 0.3333, 0.8333, 0.4892], ["Si", 0.1667, 1.0, 0.4892], ["Si", 0.3333, 0.3333, 0.4892], ["Si", 0.5, 0.6667, 0.4892], ["Si", 0.5, 0.1667, 0.4892], ["Si", 0.6667, 0.5, 0.4892], ["Si", 0.8333, 0.8333, 0.4892], ["Si", 0.6667, 1.0, 0.4892], ["Si", 0.8333, 0.3333, 0.4892], ["Si", 0.0, 0.6667, 0.4892], ["Si", 0.0, 0.1667, 0.4892], ["C", 0.1667, 0.6667, 0.4754], ["C", 0.3333, 0.0, 0.4754], ["C", 0.1667, 0.1667, 0.4754], ["C", 0.3333, 0.5, 0.4754], ["C", 0.5, 0.8333, 0.4754], ["C", 0.5, 0.3333, 0.4754], ["C", 0.6667, 0.6667, 0.4754], ["C", 0.8333, 0.0, 0.4754], ["C", 0.6667, 0.1667, 0.4754], ["C", 0.8333, 0.5, 0.4754], ["C", 0.0, 0.8333, 0.4754], ["C", 0.0, 0.3333, 0.4754], ["Si", 0.1667, 0.6667, 0.4342], ["Si", 0.3333, 0.0, 0.4342], ["Si", 0.1667, 0.1667, 0.4342], ["Si", 0.3333, 0.5, 0.4342], ["Si", 0.5, 0.8333, 0.4342], ["Si", 0.5, 0.3333, 0.4342], ["Si", 0.6667, 0.6667, 0.4342], ["Si", 0.8333, 0.0, 0.4342], ["Si", 0.6667, 0.1667, 0.4342], ["Si", 0.8333, 0.5, 0.4342], ["Si", 0.0, 0.8333, 0.4342], ["Si", 0.0, 0.3333, 0.4342], ["C", 1.0, 0.5, 0.4205], ["C", 0.1667, 0.8333, 0.4205], ["C", 0.0, 0.0, 0.4205], ["C", 0.1667, 0.3333, 0.4205], ["C", 0.3333, 0.6667, 0.4205], ["C", 0.3333, 0.1667, 0.4205], ["C", 0.5, 0.5, 0.4205], ["C", 0.6667, 0.8333, 0.4205], ["C", 0.5, 1.0, 0.4205], ["C", 0.6667, 0.3333, 0.4205], ["C", 0.8333, 0.6667, 0.4205], ["C", 0.8333, 0.1667, 0.4205], ["Si", 1.0, 0.5, 0.3791], ["Si", 0.1667, 0.8333, 0.3791], ["Si", 0.0, 0.0, 0.3791], ["Si", 0.1667, 0.3333, 0.3791], ["Si", 0.3333, 0.6667, 0.3791], ["Si", 0.3333, 0.1667, 0.3791], ["Si", 0.5, 0.5, 0.3791], ["Si", 0.6667, 0.8333, 0.3791], ["Si", 0.5, 1.0, 0.3791], ["Si", 0.6667, 0.3333, 0.3791], ["Si", 0.8333, 0.6667, 0.3791], ["Si", 0.8333, 0.1667, 0.3791], ["C", 0.1667, 0.6667, 0.3653], ["C", 0.3333, 0.0, 0.3653], ["C", 0.1667, 0.1667, 0.3653], ["C", 0.3333, 0.5, 0.3653], ["C", 0.5, 0.8333, 0.3653], ["C", 0.5, 0.3333, 0.3653], ["C", 0.6667, 0.6667, 0.3653], ["C", 0.8333, 0.0, 0.3653], ["C", 0.6667, 0.1667, 0.3653], ["C", 0.8333, 0.5, 0.3653], ["C", 0.0, 0.8333, 0.3653], ["C", 0.0, 0.3333, 0.3653], ["H", 0.1667, 0.6667, 0.3419], ["H", 0.3333, 0.0, 0.3419], ["H", 0.1667, 0.1667, 0.3419], ["H", 0.3333, 0.5, 0.3419], ["H", 0.5, 0.8333, 0.3419], ["H", 0.5, 0.3333, 0.3419], ["H", 0.6667, 0.6667, 0.3419], ["H", 0.8333, 0.0, 0.3419], ["H", 0.6667, 0.1667, 0.3419], ["H", 0.8333, 0.5, 0.3419], ["H", 0.0, 0.8333, 0.3419], ["H", 0.0, 0.3333, 0.3419], ["Si", 0.0051, 0.5002, 0.9986], ["Si", 0.1695, 0.8381, 0.9994], ["Si", 0.9993, 0.0019, 0.0001], ["Si", 0.1697, 0.3371, 0.9998], ["Si", 0.3363, 0.6723, 0.0008], ["Si", 0.3318, 0.1686, 0.0001], ["Si", 0.5035, 0.4991, 0.9997], ["Si", 0.6673, 0.8322, 0.9987], ["Si", 0.4992, 0.0021, 0.0017], ["Si", 0.6648, 0.3297, 0.0014], ["Si", 0.8284, 0.6593, 0.9978], ["Si", 0.8293, 0.1638, 0.0011], ["C", 0.1673, 0.6698, 0.0134], ["C", 0.3328, 0.0025, 0.0142], ["C", 0.1659, 0.1685, 0.0137], ["C", 0.3368, 0.5034, 0.0133], ["C", 0.5028, 0.8362, 0.0137], ["C", 0.4995, 0.3322, 0.0142], ["C", 0.6675, 0.6663, 0.0131], ["C", 0.8329, 0.9991, 0.0137], ["C", 0.6658, 0.166, 0.0151], ["C", 0.8355, 0.4979, 0.0127], ["C", 0.9978, 0.8313, 0.0116], ["C", 0.9999, 0.3319, 0.013], ["Si", 0.1663, 0.6673, 0.0548], ["Si", 0.333, 0.0005, 0.0552], ["Si", 0.1663, 0.1671, 0.055], ["Si", 0.3344, 0.5007, 0.0548], ["Si", 0.5007, 0.8336, 0.055], ["Si", 0.4996, 0.3329, 0.0552], ["Si", 0.6668, 0.6666, 0.0545], ["Si", 0.8332, 0.9996, 0.0549], ["Si", 0.6664, 0.1665, 0.0557], ["Si", 0.8341, 0.4999, 0.0545], ["Si", 0.9991, 0.8322, 0.0542], ["Si", 0.9999, 0.3329, 0.0547], ["C", 0.1667, 0.5, 0.0687], ["C", 0.3333, 0.8333, 0.0687], ["C", 0.1667, 1.0, 0.0687], ["C", 0.3333, 0.3333, 0.0687], ["C", 0.5, 0.6667, 0.0687], ["C", 0.5, 0.1667, 0.0687], ["C", 0.6667, 0.5, 0.0687], ["C", 0.8333, 0.8333, 0.0687], ["C", 0.6667, 1.0, 0.0687], ["C", 0.8333, 0.3333, 0.0687], ["C", 0.0, 0.6667, 0.0687], ["C", 0.0, 0.1667, 0.0687], ["Si", 0.1667, 0.5, 0.1101], ["Si", 0.3333, 0.8333, 0.1101], ["Si", 0.1667, 1.0, 0.1101], ["Si", 0.3333, 0.3333, 0.1101], ["Si", 0.5, 0.6667, 0.1101], ["Si", 0.5, 0.1667, 0.1101], ["Si", 0.6667, 0.5, 0.1101], ["Si", 0.8333, 0.8333, 0.1101], ["Si", 0.6667, 1.0, 0.1101], ["Si", 0.8333, 0.3333, 0.1101], ["Si", 0.0, 0.6667, 0.1101], ["Si", 0.0, 0.1667, 0.1101], ["C", 0.1667, 0.6667, 0.1239], ["C", 0.3333, 0.0, 0.1239], ["C", 0.1667, 0.1667, 0.1239], ["C", 0.3333, 0.5, 0.1239], ["C", 0.5, 0.8333, 0.1239], ["C", 0.5, 0.3333, 0.1239], ["C", 0.6667, 0.6667, 0.1239], ["C", 0.8333, 0.0, 0.1239], ["C", 0.6667, 0.1667, 0.1239], ["C", 0.8333, 0.5, 0.1239], ["C", 0.0, 0.8333, 0.1239], ["C", 0.0, 0.3333, 0.1239], ["Si", 0.1667, 0.6667, 0.1652], ["Si", 0.3333, 0.0, 0.1652], ["Si", 0.1667, 0.1667, 0.1652], ["Si", 0.3333, 0.5, 0.1652], ["Si", 0.5, 0.8333, 0.1652], ["Si", 0.5, 0.3333, 0.1652], ["Si", 0.6667, 0.6667, 0.1652], ["Si", 0.8333, 0.0, 0.1652], ["Si", 0.6667, 0.1667, 0.1652], ["Si", 0.8333, 0.5, 0.1652], ["Si", 0.0, 0.8333, 0.1652], ["Si", 0.0, 0.3333, 0.1652], ["C", 1.0, 0.5, 0.1789], ["C", 0.1667, 0.8333, 0.1789], ["C", 0.0, 0.0, 0.1789], ["C", 0.1667, 0.3333, 0.1789], ["C", 0.3333, 0.6667, 0.1789], ["C", 0.3333, 0.1667, 0.1789], ["C", 0.5, 0.5, 0.1789], ["C", 0.6667, 0.8333, 0.1789], ["C", 0.5, 1.0, 0.1789], ["C", 0.6667, 0.3333, 0.1789], ["C", 0.8333, 0.6667, 0.1789], ["C", 0.8333, 0.1667, 0.1789], ["Si", 1.0, 0.5, 0.2203], ["Si", 0.1667, 0.8333, 0.2203], ["Si", 0.0, 0.0, 0.2203], ["Si", 0.1667, 0.3333, 0.2203], ["Si", 0.3333, 0.6667, 0.2203], ["Si", 0.3333, 0.1667, 0.2203], ["Si", 0.5, 0.5, 0.2203], ["Si", 0.6667, 0.8333, 0.2203], ["Si", 0.5, 1.0, 0.2203], ["Si", 0.6667, 0.3333, 0.2203], ["Si", 0.8333, 0.6667, 0.2203], ["Si", 0.8333, 0.1667, 0.2203], ["C", 0.1667, 0.6667, 0.2341], ["C", 0.3333, 0.0, 0.2341], ["C", 0.1667, 0.1667, 0.2341], ["C", 0.3333, 0.5, 0.2341], ["C", 0.5, 0.8333, 0.2341], ["C", 0.5, 0.3333, 0.2341], ["C", 0.6667, 0.6667, 0.2341], ["C", 0.8333, 0.0, 0.2341], ["C", 0.6667, 0.1667, 0.2341], ["C", 0.8333, 0.5, 0.2341], ["C", 0.0, 0.8333, 0.2341], ["C", 0.0, 0.3333, 0.2341], ["H", 0.1667, 0.6667, 0.2575], ["H", 0.3333, 0.0, 0.2575], ["H", 0.1667, 0.1667, 0.2575], ["H", 0.3333, 0.5, 0.2575], ["H", 0.5, 0.8333, 0.2575], ["H", 0.5, 0.3333, 0.2575], ["H", 0.6667, 0.6667, 0.2575], ["H", 0.8333, 0.0, 0.2575], ["H", 0.6667, 0.1667, 0.2575], ["H", 0.8333, 0.5, 0.2575], ["H", 0.0, 0.8333, 0.2575], ["H", 0.0, 0.3333, 0.2575], ["O", 0.1425, 0.8139, 0.6339], ["Ti", 0.4853, 0.8765, 0.6761], ["O", 0.3872, 0.4461, 0.74], ["O", 0.764, 0.6425, 0.7861], ["O", 0.2888, 0.8869, 0.7582], ["O", 0.1303, 0.5027, 0.6847], ["O", 0.7732, 0.5915, 0.9018], ["O", 0.6789, 0.3514, 0.6339], ["O", 0.6979, 0.9924, 0.6895], ["O", 0.337, 0.5009, 0.9204], ["O", 0.5465, 0.3364, 0.6856], ["O", 0.1546, 0.2513, 0.8011], ["O", 0.3604, 0.7659, 0.866], ["Ti", 0.3551, 0.3562, 0.9356], ["O", 0.712, 0.9683, 0.8209], ["Ti", 0.0591, 0.3138, 0.7764], ["O", 0.1392, 0.5022, 0.8408], ["O", 0.4701, 0.7543, 0.7529], ["Ti", 0.1555, 0.6054, 0.8069], ["O", 0.3128, 0.1523, 0.7794], ["O", 0.1915, 0.3616, 0.9639], ["Y", 0.8213, 0.9472, 0.9297], ["O", 0.9998, 0.9256, 0.9106], ["O", 0.5005, 0.9764, 0.6396], ["Ti", 0.9437, 0.7097, 0.7729], ["Ti", 0.7175, 0.4142, 0.7185], ["Ti", 0.8218, 0.9984, 0.6587], ["O", 0.3154, 0.1711, 0.9642], ["O", 0.8272, 0.6607, 0.6353], ["O", 0.0873, 0.4543, 0.9043], ["O", 0.4767, 0.9759, 0.7138], ["Ti", 0.8554, 0.6129, 0.868], ["Ti", 0.673, 0.4492, 0.7968], ["O", 0.8839, 0.4505, 0.8704], ["Ti", 0.3166, 0.2429, 0.8182], ["O", 0.9581, 0.1709, 0.6871], ["O", 0.9267, 0.2693, 0.8069], ["Y", 0.5673, 0.965, 0.8691], ["O", 0.8373, 0.1455, 0.6349], ["Ti", 0.1194, 0.3366, 0.6726], ["O", 0.6994, 0.0586, 0.756], ["Ti", 0.8213, 0.9204, 0.8459], ["O", 0.8021, 0.1478, 0.9652], ["Ti", 0.2017, 0.529, 0.9414], ["O", 0.9185, 0.2506, 0.8611], ["O", 0.8606, 0.564, 0.7391], ["O", 0.257, 0.3099, 0.8506], ["Ti", 0.6812, 0.469, 0.9368], ["O", 0.6567, 0.171, 0.8437], ["Ti", 0.0307, 0.8659, 0.6588], ["O", 0.0712, 0.7228, 0.8707], ["Ti", 0.8143, 0.3341, 0.8358], ["O", 0.3078, 0.6661, 0.6357], ["O", 0.6735, 0.8343, 0.9634], ["Ti", 0.1537, 0.6445, 0.6587], ["O", 0.9834, 0.9905, 0.6341], ["O", 0.7233, 0.3024, 0.7952], ["O", 0.7823, 0.2864, 0.7122], ["O", 0.4754, 0.7082, 0.6911], ["Ti", 0.1875, 0.6401, 0.8777], ["O", 0.3352, 0.6872, 0.9649], ["O", 0.0074, 0.0708, 0.8487], ["O", 0.0292, 0.7395, 0.6866], ["Ti", 0.6885, 0.102, 0.7955], ["Ti", 0.8586, 0.734, 0.711], ["O", 0.4889, 0.3947, 0.8065], ["Ti", 0.6626, 0.4851, 0.6542], ["O", 0.1754, 0.5057, 0.7757], ["O", 0.6828, 0.6942, 0.7274], ["O", 0.7448, 0.4811, 0.8346], ["O", 0.0074, 0.5157, 0.6341], ["Ti", 0.8202, 0.1447, 0.7173], ["O", 0.0741, 0.8736, 0.7949], ["O", 0.2654, 0.794, 0.8133], ["Y", 0.1233, 0.9551, 0.8708], ["O", 0.3495, 0.1916, 0.636], ["Ti", 0.3496, 0.2172, 0.676], ["O", 0.035, 0.501, 0.9633], ["O", 0.5926, 0.359, 0.7512], ["O", 0.4976, 0.0137, 0.9655], ["O", 0.5272, 0.9997, 0.9144], ["Y", 0.22, 0.9104, 0.7144], ["Ti", 0.4938, 0.6392, 0.7263], ["O", 0.5, 0.0185, 0.7915], ["O", 0.5122, 0.4808, 0.9641], ["O", 0.1824, 0.0196, 0.6764], ["Ti", 0.3957, 0.2826, 0.7483], ["O", 0.6807, 0.8514, 0.636], ["Ti", 0.3411, 0.8858, 0.9356], ["O", 0.8037, 0.1364, 0.9123], ["O", 0.8062, 0.6258, 0.9624], ["O", 0.6552, 0.312, 0.9653], ["O", 0.7537, 0.3369, 0.919], ["O", 0.2431, 0.7077, 0.9172], ["Ti", 0.6685, 0.1563, 0.9402], ["O", 0.7669, 0.5567, 0.6894], ["O", 0.2777, 0.3321, 0.6846], ["O", 0.2922, 0.807, 0.6814], ["Ti", 0.0801, 0.2754, 0.8399], ["O", 0.2683, 0.9716, 0.9115], ["O", 0.8768, 0.7835, 0.8499], ["Ti", 0.2661, 0.9536, 0.7959], ["O", 0.9797, 0.2216, 0.7433], ["O", 0.2085, 0.1896, 0.9159], ["Ti", 0.8998, 0.3243, 0.8979], ["O", 0.7258, 0.8989, 0.8792], ["O", 0.0006, 0.8375, 0.7389], ["Ti", 0.1566, 0.0287, 0.937], ["O", 0.191, 0.8672, 0.9632], ["O", 0.0026, 0.0087, 0.9638], ["O", 0.8761, 0.867, 0.6826], ["O", 0.1494, 0.3298, 0.6344], ["O", 0.5222, 0.5038, 0.6354], ["O", 0.3365, 0.1561, 0.719], ["Ti", 0.4832, 0.9277, 0.7512], ["O", 0.2935, 0.0708, 0.833], ["O", 0.9847, 0.5877, 0.7959], ["O", 0.5131, 0.3678, 0.9169]]}, "definitions": "The barrier for holes is the channel's valence edge less the insulator's, and that for electrons is the insulator's conduction edge less the channel's. By our own rule, the glass's valence edge passes over one filled level for every 20 anions, which in oxides usually puts it 0.2 to 0.7 eV under the highest, and with nitrogen can put it further. Its conduction edge passes over up to as many empty levels that are spread over fewer than ten atoms.", "run_times": ["r²SCAN and HSE06 on the channel's crystal (8 atoms): 8 s on 16 vCPUs (Intel Xeon).", "melt, quench and vibrations of the glass with PET-MAD, 6 runs (106 atoms): 1,101 to 1,842 s each on 4 vCPUs (AMD EPYC, Intel Xeon).", "r²SCAN relaxation of the glass in the DFT code, 6 runs (106 atoms): 194 to 820 s each on 16 vCPUs (Intel Xeon).", "levels of the glass in the DFT code, once with HSE06 and twice with dielectric-dependent PBE0, 6 runs (106 atoms): 251 to 844 s each on 16 vCPUs (AMD EPYC, Intel Xeon).", "melt and quench of the insulator on the channel with PET-MAD, 10 runs (286 atoms): 835 to 1,881 s each on 16 vCPUs (AMD EPYC, Intel Xeon).", "r²SCAN relaxation of the stack in the DFT code, 10 runs (382 atoms): 216 to 406 s each on 16 vCPUs (AMD EPYC, Intel Xeon)."]}